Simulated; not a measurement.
{"formula": "CsHoZnTe3", "space_group": "Cmcm", "property": "relaxed structure and ground state", "method": {"name": "vdW-DF-cx", "program": "VASP 6.6.1", "in_general": "The crystal is relaxed with density functional theory in VASP, a plane-wave PAW code, using vdW-DF-cx, a nonlocal van der Waals functional, with spin. DFT starts from a learned potential's guess (PET-MAD or PET-OMat) where that lies near the starting structure, and from the starting structure too where the guess goes far. A few collinear magnetic orders are tried wherever a moment survives, and the relaxation keeps the starting symmetry unless such an order lowers it. All this is at 0 K, for perfectly ordered crystals, without zero-point energy, spin–orbit coupling or a Hubbard U. VASP gives the energies, forces and stresses, and our own optimiser moves the atoms and the cell, with the stress corrected for the finite cutoff.", "caveats": ["Holding 4f in the core can leave false steps in formation energy against La and Lu, which keep it in the valence. We haven't measured them in vdW-DF-cx. A frozen 4f shell overstates the lanthanides' contraction. In our r²SCAN tests against measured cells, insulators' volumes were typically 2% too large with Pr or Nd and 1 to 2% too small with Dy to Tm, against 0.5% too large with Y, La or Lu.", "Spin–orbit coupling, which is left out, may narrow this gap. In our tests on 257 tellurides, pooled over methods from PBE and r²SCAN to hybrids and G₀W₀, it took 0.2 eV off the gap in the median, and up to 0.6.", "Our PAW files hold the 4f electrons of Ho in the core, as those of a trivalent ion, so its 4f moments and levels are left out unless a method treats that shell by name."]}, "notes": ["Ho is calculated as trivalent, with its 4f electrons held in the core, so their moment and levels are left out.", "Holding 4f in the core can leave false steps in formation energy against La and Lu, which keep it in the valence. We haven't measured them in vdW-DF-cx. A frozen 4f shell overstates the lanthanides' contraction. In our r²SCAN tests against measured cells, insulators' volumes were typically 2% too large with Pr or Nd and 1 to 2% too small with Dy to Tm, against 0.5% too large with Y, La or Lu."], "structure": {"cell": {"a": 4.336, "b": 16.694, "c": 11.495}, "sites": [["Cs", "4c", 0, 0.2535, 0.25], ["Ho", "4a", 0, 0, 0], ["Zn", "4c", 0, 0.5393, 0.25], ["Te", "4c", 0, 0.9396, 0.25], ["Te", "8f", 0, 0.3766, 0.5551]], "relaxed_in": "vdW-DF-cx", "starting_structure": "a measured one from the Crystallography Open Database", "before_relaxation": {"space_group": "Cmcm", "cell": {"a": 4.376, "b": 16.721, "c": 11.582}, "sites": [["Cs", "4c", 0, 0.2555, 0.25], ["Ho", "4a", 0, 0, 0], ["Zn", "4c", 0, 0.5397, 0.25], ["Te", "4c", 0, 0.9411, 0.25], ["Te", "8f", 0, 0.3776, 0.556]]}}, "values": {"volume_Å3_per_atom": 34.67, "density_g_per_cm3": 5.95, "formation_energy_eV_per_atom": -1.096, "band_gap_eV": 1.28, "least_direct_gap_eV": 1.28, "magnetic_order_without_4f_moments": "none"}, "measured": ["Measured at 153 K: a = 4.376 Å, b = 16.721 Å and c = 11.582 Å (Yao et al., Inorganic Chemistry, 2004; COD 4312035). The relaxed volume is 1.8% smaller. In the measured cell, the relaxed fractional coordinates put every atom within 0.04 Å of its measured place."], "notes_on_the_results": {"notes": ["Relaxed CsHoZnTe₃: space group Cmcm, 12 atoms in the primitive cell, 34.67 Å³ per atom, 5.95 g/cm³", "Neighbours: Cs has 8 Te (2 at 3.79, 4 at 3.80 and 2 at 4.06 Å). Ho has 6 Te (2 at 3.05 and 4 at 3.06 Å) [HoTe₆ octahedron]. Zn has 4 Te (2 at 2.64 and 2 at 2.73 Å) [ZnTe₄ tetrahedron, angles 105 to 116°]. Te1 has 2 Zn at 2.73 Å (105° apart), 2 Ho at 3.05 Å and 2 Cs at 3.79 Å. Te2 has 1 Zn at 2.64 Å, 2 Ho at 3.06 Å and 3 Cs (2 at 3.80 and 1 at 4.06 Å). The shortest Ho–Zn distance is 3.66 Å.", "Formation energy: −1.096 eV per atom, from bcc Cs (space group Im-3m), hcp Ho (space group P6_3/mmc), hcp Zn (space group P6_3/mmc) and trigonal Te (space group P3_121).", "Magnetism: no moments survive from a start with parallel spins. Ho's 4f moment is left out, since its 4f electrons are held in the core.", "Band gap (vdW-DF-cx): 1.28 eV, direct, at Γ. Spin–orbit coupling, which is left out, may narrow this gap. In our tests on 257 tellurides, pooled over methods from PBE and r²SCAN to hybrids and G₀W₀, it took 0.2 eV off the gap in the median, and up to 0.6."]}, "run_times": {"this_calculation": ["VASP, vdW-DF-cx single point, 2 runs (12 atoms): 63 s (12 k-points, spin-polarised, light settings) and 1.7 min (81 k-points) on 16 vCPUs (AMD EPYC).", "The learned potential PET-OMat, finite-difference Hessian to precondition DFT's relaxation (12 atoms): 8 s on 4 vCPUs (AMD EPYC).", "VASP, vdW-DF-cx relaxation (12 atoms, 12 k-points, 4 steps): 7.3 min on 16 vCPUs (AMD EPYC).", "VASP, vdW-DF-cx single point with band energies (12 atoms, 24 k-points, bands at 57 k-points): 2.8 min on 16 vCPUs (AMD EPYC).", "Together these used 3.4 vCPU-hours."]}}